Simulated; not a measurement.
{"formula": "FeIn2Te4", "space_group": "I-4", "property": "relaxed structure and formation energy", "method": {"name": "r²SCAN+rVV10", "program": "dft"}, "notes": ["A learned potential took the relaxation's first steps, and DFT finished it. No distortion of lower symmetry was looked for, except any that an order of spins or orbitals brings, so the crystal may be unstable against one.", "The values with spin–orbit coupling rest on a further run, with no atom moved and the spins started along c. All the others leave it out.", "The hull is built from a list of measured and predicted phases of these elements, in the same method. Most of those were relaxed by a learned potential and then loosely by DFT, which in a few left the potential's cell as it was.", "In our tests the cohesive energies of 22 transition metals missed by 0.4 eV per atom on average, and a compound carries its elements' errors in proportion.", "A label such as In1 counts that element's sites, in the structure's order.", "Its gap is called direct or indirect in the zone of the magnetic cell, which is twice as large as the crystal's primitive cell and folds its bands.", "Without a U, the gap in r²SCAN+rVV10 of a compound with moments on an open d shell can be several times too narrow.", "r²SCAN+rVV10 can choose the wrong magnetic order, or give one to a crystal that really has none."], "caution": "Some of these results are doubtful; see the notes after them.", "values": {"formation_energy_eV_per_atom": -0.295, "energy_above_hull_meV_per_atom": 34, "cohesive_energy_eV_per_atom": 3.19, "band_gap_eV": 0.44, "gap_is_direct": false, "least_direct_gap_eV": 0.7, "density_g_per_cm3": 5.65, "volume_Å3_per_atom": 33.4, "magnetic_order": "antiferromagnetic", "kind_of_order_is_decided_in_this_method": true, "net_moment_μB_per_formula_unit": 0.0, "formation_energy_with_spin_orbit_eV_per_atom": -0.29, "band_gap_with_spin_orbit_eV": 0.43, "dimensions_of_bonding": 3, "is_polar": false, "nearest_neighbours_Å": {"Fe–Te": 2.63, "In–Te": 2.81}, "neighbours": {"Fe": "4 Te at 2.63 Å [FeTe₄ tetrahedron, angles 105 to 112°]", "In1": "4 Te at 2.81 Å [InTe₄ tetrahedron]", "In2": "4 Te at 2.81 Å [InTe₄ tetrahedron, angles 105 to 118°]", "Te": "1 Fe at 2.63 Å and 2 In at 2.81 Å"}, "lowest_mixture_of_other_formulas": [{"formula": "In2Te3", "space_group": "Cc", "share_of_atoms": 0.714, "formation_energy_eV_per_atom": -0.42, "structure_is_from": "our own calculations"}, {"formula": "FeTe", "space_group": "Cmme", "share_of_atoms": 0.286, "formation_energy_eV_per_atom": -0.103, "structure_is_from": "the Materials Project"}], "energy_above_that_mixture_meV_per_atom": 34}, "structure": {"cell": {"a": 6.185, "c": 12.226}, "sites": [["Fe", "2a", 0, 0, 0], ["In", "2b", 0, 0, 0.5], ["In", "2c", 0, 0.5, 0.25], ["Te", "8g", 0.2124, 0.2625, 0.8688]], "relaxed_in": "r²SCAN+rVV10", "before_relaxation": {"source": "a calculated one from the Alexandria database", "space_group": "I-4", "cell": {"a": 6.232, "c": 12.507}, "sites": [["Fe", "2a", 0, 0, 0], ["In", "2b", 0, 0, 0.5], ["In", "2c", 0, 0.5, 0.25], ["Te", "8g", 0.2076, 0.258, 0.8711]]}}, "notes_on_the_results": {"notes": ["Through its 4 Te, Fe shares corners with 8 In. Through its 4 Te, each In shares corners with 4 Fe and 4 In (In–Te–In 101°).", "The formation energy is relative to ferromagnetic bcc Fe, fcc In and trigonal Te.", "Another structure of this formula, one built by analogy with a form of MnIn₂Te₄, in space group I-42m, lies 6 meV per atom below the crystal. That structure has a formation energy of −0.300 eV per atom and 33.8 Å³ per atom, and is listed with 7 atoms in its primitive cell. On its own mesh of k-points, that structure's gap is 0.4 eV in r²SCAN+rVV10 (a full calculation may find another magnetic order, and a gap that differs by about 1 eV).", "The relaxed crystal is itself among the listed phases, one built by analogy with a form of MnIn₂Te₄.", "In its magnetic order, a distortion strains the crystal by up to 0.6% and shifts atoms by up to 0.02 Å, which is averaged out in the structure that is given."], "on_the_method": {"known_error": "On compounds with a large volume per atom in our tests, it missed measured formation enthalpies by 0.06 eV per atom and volumes by 1.7% on average. Its competing phases and elements may have used any of our builds. Put on one zero, their energies agreed within 0.13 meV per atom in nine of ten, but about one magnetic run in fifty ended in another state."}}, "run_times": {"relaxation_and_ground_state": ["The learned potential PET-OMat, first guess at the structure, which DFT may not use (7 atoms): 14 s on 4 vCPUs (AMD EPYC).", "r²SCAN+rVV10 single point, 5 runs: from 8 s (7 atoms, 4×4×4 k-mesh, light settings) to 24 s (7 atoms, 200 k-points, spin-polarised) on 4 vCPUs (AMD EPYC), summing to 68 s.", "r²SCAN+rVV10 single point, 7 runs (spin-polarised): from 9 s (14 atoms, 32 k-points, light settings) to 43 s (14 atoms, 108 k-points) on 16 vCPUs, summing to 2.1 min.", "r²SCAN+rVV10 relaxation, 3 runs (spin-polarised): from 29 s (7 atoms, 144 k-points, 5 steps) to 75 s (14 atoms, 60 k-points, 5 steps) on 16 vCPUs, summing to 2.5 min.", "r²SCAN+rVV10 single point with band energies, 4 runs (14 atoms, spin-polarised): from 18 s (32 k-points, bands at 14 k-points) to 2.6 min (108 k-points, bands at 177 k-points) on 16 vCPUs, summing to 4.3 min.", "r²SCAN+rVV10+SOC single point with band energies (14 atoms, 32 k-points, bands at 14 k-points): 66 s on 16 vCPUs (AMD EPYC).", "Together these used 2.7 vCPU-hours."]}}